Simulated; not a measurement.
{"formula": "Li2PbSiS4", "space_group": "I-42m", "property": "Bader charges", "method": {"name": "r²SCAN, with Bader's analysis of the density", "program": "our DFT code", "known_error": "In our tests on over 100 crystals, our DFT code's and VASP's mean charges of an element differed by 0.01 e in the median, and by about 0.3 e at most, in perchlorates, where our DFT code's match a calculation with all the electrons."}, "notes": ["A Bader charge is not an oxidation state: in a salt it's usually smaller, and in an alloy it also counts how the atoms share the space.", "Our own script averages the atoms' charges, and gives any maximum of the density on a bond between two like atoms of a non-metal or metalloid to those atoms.", "The values leave out spin–orbit coupling.", "The remaining notes are on the crystal's structure and ground state.", "The gap in r²SCAN is typically 20 to 30% too narrow, by our tests.", "With spin–orbit coupling a gap in r²SCAN is usually too narrow, so it needn't be nearer the real one than the gap without."], "values": {"mean_charges_e": {"Li": 0.89, "Pb": 1.16, "Si": 2.71, "S": -1.41}, "mean_basin_volumes_Å3": {"Li": 3.8, "Pb": 24.7, "Si": 5.5, "S": 31.3}}, "structure": {"cell": {"a": 6.466, "c": 7.804}, "sites": [["Li", "4d", 0, 0.5, 0.25], ["Pb", "2a", 0, 0, 0], ["Si", "2b", 0, 0, 0.5], ["S", "8i", 0.1906, 0.1906, 0.3432]], "relaxed_in": "r²SCAN", "starting_structure": "a calculated one, made by putting other elements into a structure from the Materials Project or the Crystallography Open Database and relaxing it with the learned potential PET-OMat"}, "ground_state": {"method": "r²SCAN", "program": "our DFT code", "energy_above_hull_meV_per_atom": 0, "magnetic_order": "none"}, "run_times": {"this_property": ["Our DFT code, r²SCAN single point with Bader charges (8 atoms, 6×6×6 k-mesh): 14 s on 4 vCPUs (Intel Xeon)."]}}